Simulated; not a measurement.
{"formula": "Zn2MoO4(SeO3)", "space_group": "P2_1", "property": "electric field gradients and quadrupole couplings", "method": {"name": "r²SCAN", "program": "dft", "known_error": "In our tests on 74 crystals, 83 quadrupole couplings of various elements lay typically 10% from the measured ones, and within 25% four times in five, though small ones can be far off."}, "notes": ["The gradients are for atoms at rest. Vzz is the tensor's principal value of largest size. A coupling is the size of eQVzz/h, for the isotope's tabulated quadrupole moment Q (Stone, IAEA, INDC(NDS)-0833, 2021). A site's number counts its element's sites in the structure's order.", "The remaining notes are on the crystal's structure and ground state.", "In a wide-gap oxide of Ti, V, Nb, Ta, Mo or W, the gap in r²SCAN is typically 0 to 15% below the measured edge of absorption, by our tests."], "caution": "Some of these results are doubtful; see the notes after them.", "values": {"sites": {"Zn1": {"Vzz_1e21_V_per_m2": -3.3, "asymmetry": 0.42, "Vzz_axis": "towards a neighbouring O", "isotope": "67Zn", "quadrupole_coupling_size_MHz": 9.72, "highest_NQR_line_MHz": 2.83}, "Zn2": {"Vzz_1e21_V_per_m2": 3.34, "asymmetry": 0.87, "Vzz_axis": "at 49° to its shortest bond (to O)", "isotope": "67Zn", "quadrupole_coupling_size_MHz": 9.84, "highest_NQR_line_MHz": 2.66}, "Mo": {"Vzz_1e21_V_per_m2": 3.86, "asymmetry": 0.89, "isotope": "95Mo", "quadrupole_coupling_size_MHz": 2.05, "highest_NQR_line_MHz": 0.552}, "Se": {"Vzz_1e21_V_per_m2": -35.5, "asymmetry": 0.05}, "O1": {"Vzz_1e21_V_per_m2": 13.6, "asymmetry": 0.63, "isotope": "17O", "quadrupole_coupling_size_MHz": 8.45, "highest_NQR_line_MHz": 2.38}, "O2": {"Vzz_1e21_V_per_m2": 13.7, "asymmetry": 0.54, "isotope": "17O", "quadrupole_coupling_size_MHz": 8.47, "highest_NQR_line_MHz": 2.42}, "O3": {"Vzz_1e21_V_per_m2": 3.98, "asymmetry": 0.16, "isotope": "17O", "quadrupole_coupling_size_MHz": 2.46, "highest_NQR_line_MHz": 0.735}, "O4": {"Vzz_1e21_V_per_m2": 3.45, "asymmetry": 0.39, "isotope": "17O", "quadrupole_coupling_size_MHz": 2.14, "highest_NQR_line_MHz": 0.624}, "O5": {"Vzz_1e21_V_per_m2": 13.1, "asymmetry": 0.34, "isotope": "17O", "quadrupole_coupling_size_MHz": 8.12, "highest_NQR_line_MHz": 2.38}, "O6": {"Vzz_1e21_V_per_m2": 2.73, "asymmetry": 0.96, "isotope": "17O", "quadrupole_coupling_size_MHz": 1.69, "highest_NQR_line_MHz": 0.45}, "O7": {"Vzz_1e21_V_per_m2": 4.02, "asymmetry": 0.03, "isotope": "17O", "quadrupole_coupling_size_MHz": 2.49, "highest_NQR_line_MHz": 0.746}}}, "structure": {"cell": {"a": 5.147, "b": 8.314, "c": 7.232, "beta": 98.66}, "sites": [["Zn", "2a", 0.0342, 0, 0.2727], ["Zn", "2a", 0.4398, 0.1767, 0.985], ["Mo", "2a", 0.4274, 0.6648, 0.4836], ["Se", "2a", 0.0389, 0.8784, 0.8854], ["O", "2a", 0.1666, 0.3426, 0.9513], ["O", "2a", 0.2042, 0.6992, 0.8797], ["O", "2a", 0.2213, 0.5136, 0.552], ["O", "2a", 0.2518, 0.8459, 0.4498], ["O", "2a", 0.2592, 0.9774, 0.0489], ["O", "2a", 0.2942, 0.1871, 0.3385], ["O", "2a", 0.4784, 0.1088, 0.7328]], "relaxed_in": "r²SCAN", "starting_structure": "a measured one from the Crystallography Open Database"}, "ground_state": {"method": "r²SCAN", "program": "dft", "energy_above_hull_meV_per_atom": 0, "magnetic_order": "none"}, "notes_on_the_results": {"notes": ["Where the asymmetry is near 1, Vzz's sign and axis say little."]}, "run_times": {"this_property": ["r²SCAN single point with electric field gradients (22 atoms, 126 k-points): 36 s on 16 vCPUs (Intel Xeon)."]}}